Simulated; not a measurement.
{"property": "core-level binding energies and their shifts (XPS)", "surface": "Si(100)-(2×1), with one H on each dimer atom", "series": ["Core levels after adsorption of CHx on Si(100)-(2×1), with one H on each dimer atom, changing the number of H", "Core levels after adsorption of CH2 on the metals, nitrides and oxides that meet in selective deposition, changing the surface", "Core levels after adsorption of CH2 on Si(100), changing how the surface is ended"], "slab": "The slab was cut from the bulk crystal, with 7 atomic layers and an H-capped back. The lowest 2 layers and their H are held. Here its cell has 56 Si, 26 H and C in all, on 1.18 nm², which makes 0.85 of the added species per nm². This is the flat monohydride, whereas a wafer that was last cleaned in HF is rougher and richer in H.", "definition": "A binding energy is the energy that takes one electron out of that atom's core shell, with the other electrons relaxed and the nuclei held, as in the main line of an X-ray photoelectron spectrum (XPS). It counts from the clean face's vacuum level, with the substrate's own lines held where they are on the clean face, as spectra are aligned in practice. A measured spectrum counts from the sample's Fermi level, and so lies several eV lower, so it's the distances between the lines here, the substrate's included, that compare with one. A shift is this line less the other, so that a positive one is a higher binding energy. Its initial-state part is the change in the depth of the shell's Kohn–Sham level without a hole, and its final-state part is the rest, which is negative where the hole is better screened. Satellites, multiplets and vibrations are left out.", "method": "Plane-wave PAW DFT in VASP 6.6.1, in r²SCAN, HSE06 and PBEsol, all on that one structure, with a cutoff of 450 eV, real-space projectors, Gaussian smearing of 0.05 eV, a shifted 2×2 mesh, and the Coulomb kernel cut off across the vacuum. The PAW files are Si_GW, H and C. Each energy is the difference of two self-consistent total energies, with and without the hole (ΔSCF). The hole is spherical and has no spin, and the rest of the core is frozen. The runs are spin-polarised, with the total moment held at 0 μB. The electron leaves the slab. Our own classical correction turns the thin slab, with a hole in every cell, into a thick solid with one hole. It treats the hole as a charge in a layered dielectric (after Komsa and Pasquarello, Phys. Rev. Lett. 110, 095505, 2013), whose permittivity is the slab's own answer to a field in r²SCAN. With a hole the bands' fillings are held, with few or no empty bands, so VASP's warnings of too few bands and of their order are expected. The energy is minimised until a step gains under 3 meV, or for at most 21 steps (twice, if those still gain over 30), in PBEsol from the ground state's orbitals, and then in each other functional from the last one's. That aims at the state which grows out of the ground state, though where the hole pulls an empty level down, electrons can drift into it. HSE06 took one point of that mesh, plus r²SCAN's change from there to the whole mesh. Charges are Bader's, from critic2, and count the hole's own. They're only a rough guide to a shift, since a hole makes its atom's basin swell, and the border between two atoms of one element moves easily. So a species' gain of Bader electrons overstates what the hole draws from the slab, most of all where its atom is bonded to the surface. A bond here is a distance within about 0.4 Å of the sum of two covalent radii.", "scale": "The calculation gives only differences, so each functional is made to match one measured line of each element, which no shift depends on: C 1s at 290.84 eV in CH4 gas (as given by Wang and Chong, 2025); Si 2p3/2 at 107.1 eV in SiH4 gas (our estimate from the 107.3 eV that Ozaki et al., 2016 give for Si 2p, which we take for the doublet's centre).", "known_errors": "Our lab check was on bare and ended faces of Si, Ge, diamond and SiC, small organic molecules on Si and Ge, and bare III–V faces. r²SCAN missed 31 measured shifts between two lines of one element in one sample by 0.12 eV on average, or 25% of their mean size (HSE06 by 0.12 eV and PBEsol by 0.14 eV), and by 0.6 at most, and had the right sign in 24 of the 25 of 0.2 eV or more. It missed 6 distances between lines of unlike elements by 0.17 eV on average, or 0.06% (HSE06 by 0.16 eV and PBEsol by 0.24 eV), and by 0.3 at most. In a change of those from one species or surface to another it missed by 0.23 eV, or 25% of the changes' mean size. That met our own marks. On the molecules by which we chose the PAW files, r²SCAN's shifts differed on average from those of all-electron PySCF, whose whole core relaxes, by 0.05 eV for C (1%; 10 molecules; 0.03 eV in the final-state part alone) and 0.18 eV for Si (7%; 6 molecules; 0.11 eV in the final-state part alone). In tests on a few insulators and semiconductors, a line moved by 0.03 eV on average and 0.16 at most with the holes twice as far apart, at the same coverage (21 holes, in PBEsol); by 0.03 eV on average and 0.10 at most with a thicker slab (9 holes, in PBEsol); by 0.01 eV on average and 0.08 at most with a finer k-mesh (15 holes, in PBEsol); by 0.03 eV on average and 0.13 at most with a cutoff of 600 eV and exact projectors (9 holes, in r²SCAN). No shift of a surface species from a free molecule was checked against measurements, and such a one also has the error of the face's vacuum level. The lines are for this coverage, and include the field of the species in the other cells. In three PBEsol tests outside metals, a quarter of the coverage moved a line by 0.14 to 0.37 eV, or 14 to 27% of the species' change to the vacuum level. A line also depends on its structure: bonds 0.02 Å shorter moved one molecule's Hf 4f by 0.22 eV.", "substrate": {"about": "Its own lines are of a hole on one atom near the clean slab's middle, which is only 4 Å under its outermost atoms, moved by their initial-state shifts to the mean of that element's atoms there.", "binding_energy_eV": {"Si 2p3/2": {"r²SCAN": 103.85, "HSE06": 103.91, "PBEsol": 103.99}}, "standard_deviation_of_those_atoms'_levels_in_r²SCAN_eV": {"Si": 0.17}, "electronic_permittivity_in_the_slab's_middle_in_r²SCAN": 12.0, "change_of_the_vacuum_level_from_the_clean_face's_in_r²SCAN_eV": 0.07}, "lines": [{"line": "C 1s", "atom": "C1", "which_is": "C in CH2, bonded to 2 H, and to 2 Si of the surface", "atoms_like_it_with_itself": 1, "bond_lengths_ang": {"H": [1.09, 1.09], "surface Si": [1.93, 1.93]}, "height_over_the_clean_face's_outermost_heavy_atom_ang": 0.6, "binding_energy_eV": {"r²SCAN": 287.47, "HSE06": 287.5, "PBEsol": 287.62}, "shifts": [{"from": "free CH4's C bonded to 4 H", "eV": {"r²SCAN": -3.37, "HSE06": -3.34, "PBEsol": -3.22}, "initial-state_part_in_r²SCAN_eV": 0.44, "final-state_part_in_r²SCAN_eV": -3.81}], "in_r²SCAN": {"bader_charge_without_and_with_the_hole_e": [-1.17, -1.62], "species'_gain_of_bader_electrons_with_the_hole": 0.53, "correction_for_the_hole's_images_already_included_eV": 2.37}}, {"line": "Si 2p3/2", "atom": "Si2", "which_is": "surface Si bonded to 3 Si, and to C of the species", "atoms_like_it_with_itself": 2, "bond_lengths_ang": {"Si": [2.37, 2.37, 2.43], "species C": [1.93]}, "height_over_the_clean_face's_outermost_heavy_atom_ang": -0.6, "binding_energy_eV": {"r²SCAN": 104.04, "HSE06": 104.11, "PBEsol": 104.16}, "shifts": [{"from": "the substrate's own line", "eV": {"r²SCAN": 0.19, "HSE06": 0.19, "PBEsol": 0.17}, "initial-state_part_in_r²SCAN_eV": 0.06, "final-state_part_in_r²SCAN_eV": 0.13}], "in_r²SCAN": {"bader_charge_without_and_with_the_hole_e": [0.74, -0.71], "correction_for_the_hole's_images_already_included_eV": 2.28}}, {"line": "Si 2p3/2", "atom": "Si3", "which_is": "surface Si bonded to 3 Si", "atoms_like_it_with_itself": 2, "bond_lengths_ang": {"Si": [2.32, 2.32, 2.33]}, "height_over_the_clean_face's_outermost_heavy_atom_ang": -2.7, "doubt": "Its energy was slow to settle, probably as electrons drifted into a level that the hole pulls down. So every functional's value may include some or all of that transfer, and a measured line may be split, or lie higher. ", "binding_energy_eV": {"r²SCAN": 103.44, "HSE06": 103.49, "PBEsol": 103.61}, "shifts": [{"from": "the substrate's own line", "eV": {"r²SCAN": -0.41, "HSE06": -0.42, "PBEsol": -0.38}, "initial-state_part_in_r²SCAN_eV": 0.06, "final-state_part_in_r²SCAN_eV": -0.47}], "in_r²SCAN": {"bader_charge_without_and_with_the_hole_e": [-0.18, -1.36], "moment_without_and_with_the_hole_muB": [0.18, 0.02], "correction_for_the_hole's_images_already_included_eV": 2.19}}], "agreement_of_the_functionals": {"shifts_whose_sign_they_agree_on": 3, "shifts_whose_sign_they_disagree_on": 0, "their_mean_span": "0.07 eV, or 5% of the shifts' mean size"}, "clean_face's_top_atoms'_binding_energies_in_r²SCAN_eV": ["Si bonded to H and 3 Si, 0.0 Å deep: 104.12", "Si bonded to 4 Si, 1.2 Å deep: 103.87"], "structure": {"about": "In Å, with z along the outward normal. The atoms with lines are numbered, and the rest of the species and the slab's nearest atoms follow.", "cell_ang": [[10.872, 0.0, 0.0], [0.0, 10.872, 0.0], [0.0, 0.0, 21.0]], "atoms": ["C1 0.00 0.00 0.00", "Si2 1.08 -1.08 -1.18", "Si3 2.73 -2.73 -3.29", "H -0.62 -0.62 0.65", "H 0.62 0.62 0.65", "Si -1.08 1.08 -1.19", "Si 1.35 -4.06 -4.60", "Si 4.06 -1.35 -4.60", "Si 4.00 -4.00 -1.80", "Si 0.51 -3.28 -0.53", "Si 3.28 -0.51 -0.53", "Si 0.00 0.00 -3.08", "H 0.06 -3.16 0.90", "H 3.16 -0.06 0.90", "H -0.06 3.16 0.90", "H -3.16 0.06 0.90", "Si -0.51 3.28 -0.53", "Si -3.28 0.51 -0.53", "Si 2.22 -4.95 -0.60", "Si 4.95 -2.22 -0.60"]}, "run_times": ["the ground state of a slab in VASP, in PBEsol and then r²SCAN, with its answer to a field (83 atoms): 580 s on 16 vCPUs (Intel Xeon).", "the ground state of a slab in VASP, in PBEsol and then r²SCAN and then HSE06 (83 atoms): 785 s on 16 vCPUs (AMD EPYC).", "a core hole of a slab in VASP, in PBEsol and then r²SCAN, 3 runs (83 atoms): 353 to 570 s each on 16 vCPUs (AMD EPYC, Intel Xeon).", "a core hole of a slab in VASP, in PBEsol and then r²SCAN and then HSE06, 3 runs (83 atoms): 445 to 1,140 s each on 16 vCPUs (AMD EPYC, Intel Xeon)."]}